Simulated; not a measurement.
{"material": "amorphous Ge₅₀S₂₅Se₂₅", "nominal_atomic_percent": {"Ge": 50.0, "S": 25.0, "Se": 25.0}, "how_its_cells_were_made": "A learned potential (a NEP) cooled 6 melts of about 100 atoms (starting temperature 1200 K) at 0.7 K/ps, under 0.3 GPa, and another, PET-MAD, annealed them. VASP, in r²SCAN+rVV10 without spin, then relaxed each glass's atoms and volume at 0 K. The melts were cooled under a load, which was chosen to bring six trial glasses near their measured densities. So fast a quench leaves more disorder than a real glass has, and the composition may really crystallise or unmix.", "cell": "Number 6 of 6. One cell's values scatter about the glass's.", "atoms_in_the_cell": {"Ge": 50, "S": 25, "Se": 25}, "structure": {"method": "A learned potential's quench, last relaxed in r²SCAN+rVV10 by our DFT code.", "cubic_cell_side_angstrom": 13.582, "positions_angstrom": {"Ge": [[0.61, 7.64, 2.15], [2.73, 6.07, 7.85], [4.53, 0.56, 7.44], [11.3, 5.27, 10.59], [11.26, 11.56, 8.52], [7.25, 12.53, 2.48], [6.59, 3.57, 8.07], [11.79, 8.01, 5.16], [10.52, 2.06, 4.85], [1.81, 7.44, 10.87], [3.32, 5.55, 1.05], [9.12, 7.42, 1.4], [5.75, 12.47, 12.16], [11.42, 13.28, 4.96], [7.92, 1.01, 5.82], [4.21, 6.46, 11.2], [4.42, 1.35, 5.09], [6.49, 11.37, 6.76], [8.38, 9.75, 7.15], [8.11, 9.91, 12.52], [8.29, 6.83, 3.61], [9.24, 5.41, 0.04], [0.55, 4.69, 13.03], [0.94, 1.61, 4.08], [9.35, 8.53, 5.1], [1.37, 9.89, 10.07], [7.48, 2.98, 2.7], [9.51, 3.45, 9.82], [3.26, 11.7, 9.71], [5.16, 10.77, 2.21], [5.79, 9.27, 11.41], [5.79, 6.67, 3.46], [10.55, 10.07, 13.17], [4.25, 8.48, 2.75], [3.23, 0.47, 10.6], [9.96, 5.67, 6.69], [3.88, 0.22, 2.96], [7.05, 5.9, 11.34], [2.69, 5.59, 5.17], [0.15, 11.03, 11.93], [11.28, 0.19, 9.74], [13.5, 4.92, 4.68], [5.36, 8.08, 6.88], [0.13, 10.87, 7.97], [13.25, 13.35, 11.2], [12.97, 7.01, 7.36], [11.25, 11.35, 3.42], [9.7, 1.65, 0.32], [11.69, 11.79, 1.01], [0.46, 1.35, 7.7]], "S": [[7.36, 8.61, 0.67], [0.71, 12.94, 9.02], [11.86, 1.78, 8.3], [5.63, 11.35, 10.16], [3.43, 1.89, 8.86], [6.66, 12.82, 4.91], [12.26, 4.81, 6.65], [11.83, 9.94, 11.35], [10.23, 12.29, 6.61], [1.25, 5.18, 1.82], [9.52, 6.48, 11.62], [9.27, 1.36, 2.9], [3.32, 11.68, 3.16], [9.02, 3.6, 7.54], [4.76, 4.8, 2.61], [12.32, 6.5, 3.45], [7.24, 3.71, 10.36], [1.04, 5.9, 9.35], [11.09, 8.38, 0.99], [4.48, 5.4, 9.16], [7.05, 8.17, 8.31], [5.04, 0.94, 11.88], [5.65, 0.57, 1.7], [3.59, 12.1, 7.49], [6.29, 2.63, 4.96]], "Se": [[0.27, 13.3, 5.46], [5.39, 5.95, 5.76], [12.64, 2.9, 3.43], [4.45, 10.77, 13.23], [11.94, 0.49, 0.35], [9.42, 10.25, 9.26], [2.5, 2.81, 5.48], [10.88, 6.96, 8.74], [0.36, 10.99, 0.71], [2.3, 8.09, 4.13], [0.11, 7.07, 12.52], [3.22, 8.49, 7.8], [7.02, 4.66, 13.51], [9.02, 4.6, 3.92], [3.21, 4.43, 12.55], [6.82, 0.82, 8.14], [3.45, 7.83, 0.57], [10.98, 3.82, 0.21], [9.32, 1.15, 10.64], [9.1, 10.36, 3.51], [5.75, 9.61, 5.16], [12.95, 9.93, 4.31], [7.93, 12.32, 13.03], [1.38, 1.34, 11.82], [1.96, 1.24, 2.01]]}}, "density": {"method": "The volume that VASP's r²SCAN+rVV10 gave after the learned potential's quench.", "known_error": "It was about 4% under the measured density in 32 chalcogenide glasses and films.", "g_per_cm3": 4.25}, "thermal_conductivity": {"method": "Calculated by the harmonic theory of Allen and Feldman, in r²SCAN+rVV10 without spin, by our plane-wave PAW DFT code. That relaxed the cell's atoms again at its volume, to 0.003 eV/Å, and found its force constants by perturbation theory, at 300 eV and Γ. They were interpolated to 4×4×4 wavevectors, with the long-ranged forces of the Born charges. A mode's diffusivity sums its couplings to the others by the heat flux, and we gave that sum's delta function a Gaussian's standard deviation of 0.49 meV, which is four spacings of the lower half of the modes. The modes have Bose–Einstein statistics, and the structure is frozen at every temperature. Anharmonicity, the long free paths of sound waves, any electrons' heat and a film's interfaces are left out.", "known_error": "It usually reads low, and it failed its check on changes. For about 35 chalcogenide glasses and films at room temperature, it gave a median of about 0.75 of the measured value, and 0.6 to 1.15 for eight in ten. Most bulk selenides read about 0.7, as did Ge₂Sb₂Te₅, the best-measured film, while one laboratory's films and two Te-rich glasses mostly read high. It followed the changes among bulk Ge–Ga–Se glasses, but among like tellurides it did worse than assuming none. Other temperatures are unchecked, and many such glasses soften or crystallise below 600 K.", "at_300_k_w_per_m_k": 0.219, "along_x_y_and_z_at_300_k_w_per_m_k": [0.22, 0.204, 0.234], "by_temperature_w_per_m_k": {"100 K": 0.187, "150 K": 0.205, "200 K": 0.213, "250 K": 0.217, "300 K": 0.219, "400 K": 0.222, "500 K": 0.223, "600 K": 0.224}}, "dielectric_response": {"method": "Perturbation theory in r²SCAN+rVV10 by our DFT code, on one shifted k-point, with the ions' part from the harmonic modes at Γ. One soft mode can dominate that part in a cell.", "known_error": "These weren't checked against measurements, and defect levels in a quenched cell's gap can inflate them. In 99 chalcogenide cells the electronic constant was a median 6% above that of a method in VASP, and the static one 9%. In this cell, the program warned that the k-points may be too few for this response.", "electronic_dielectric_constant": 9.75, "static_dielectric_constant": 18.6, "mean_born_charges_e": {"Ge": 2.03, "S": -2.19, "Se": -1.88}}, "run_times": ["r²SCAN+rVV10 relaxation, perturbation theory with a field and Allen–Feldman sums in our DFT code (100 atoms): 721 s on 16 vCPUs (AMD EPYC)."]}